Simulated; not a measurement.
{"formula": "CaAl11", "space_group": "I4_1/amd", "property": "optical response and colour of a metal", "method": {"name": "r²SCAN", "program": "dft", "known_error": "In our tests on 21 metals, its reflectance near 633 nm missed the measured one by 4 percentage points in the median, but by 19 to 28 in copper, TiN and AuAl₂, and in an earlier test by 38 in VN."}, "notes": ["The spectrum is that of independent particles, without local fields or spin–orbit coupling. The free electrons' damping isn't calculated, but taken as 0.1 eV. The transitions between bands are smeared by 0.1 eV, and their lifetimes, which would smooth peaks and dips, are left out.", "A reflectance is a flat surface's at normal incidence, and the colour is that of its mirror reflection in daylight. They and ε are means over polarisations. The film is free-standing and has that mean ε, and the sunlight is AM1.5G. The sphere is far smaller than the wavelength, and a value for a range is a mean over photon energy.", "The lowest plasmon is taken as the first energy at which ε₁ rises through zero with an ε₂ under 2, or under 5 if that zero is sharp. The strongest peak of energy loss can lie far higher. Over 8 eV ε₁ often grazes zero, so the plasmon can be many eV wide, and another zero could have counted. Its energy hasn't been tested against measurement."], "values": {"unscreened_plasma_energy_of_free_electrons_eV": 6.05, "least_unscreened_plasma_energy_over_polarisations_eV": 5.6, "polarisation_of_plasmon_and_onset": "along c", "lowest_plasmon_eV": 14.64, "interband_onset_eV": null, "reflectance_percent": {"450 nm": 84, "550 nm": 85, "633 nm": 86, "650 nm": 86}, "permittivity_at_633_nm": {"ε1": -41, "ε2": 24}, "interband_ε2": {"0.5 eV": 247, "0.75 eV": 133, "1 eV": 92, "1.25 eV": 62, "1.5 eV": 45, "2 eV": 23, "3 eV": 9.0, "5 eV": 2.5}, "plasmonic_quality_−ε1/ε2_at_633_nm": 1.7, "colour_CIELAB": {"L*": 94, "a*": 1, "b*": 0, "C*": 1}, "sunlight_absorbed_by_an_opaque_piece_percent": 14, "daylight_through_a_10_nm_film_percent": 11, "width_of_hyperbolic_range_eV": 0.0, "absorption_of_a_small_sphere_in_water_um2_per_um3": {"400 to 700 nm": 4.8, "700 to 1350 nm": 1.2}, "mean_interband_ε2_from_800_to_2500_nm": 102}, "structure": {"origin_choice": 2, "cell": {"a": 10.948, "c": 7.256}, "sites": [["Ca", "4a", 0, 0.75, 0.125], ["Al", "4b", 0, 0.25, 0.375], ["Al", "8d", 0, 0, 0.5], ["Al", "32i", 0.1227, 0.0435, 0.1796]], "relaxed_in": "r²SCAN", "starting_structure": "a calculated one from the Alexandria database"}, "ground_state": {"method": "r²SCAN", "program": "dft", "energy_above_hull_meV_per_atom": 52, "magnetic_order": "none"}, "notes_on_the_results": {"notes": ["The free electrons' plasma energy is 6.05 eV (5.6 across c and 6.8 along c). The plasmon is given for light polarised along c, where the crystal conducts best. With the transitions between bands, the lowest plasmon lies at 14.64 eV, where that polarisation's ε₁ rises through zero and ε₂, with the free electrons' part, is 0.05.", "For light polarised along c, the ε₂ of the transitions between bands is already over 1 at 0.3 eV, the lowest energy that is looked at, so no onset is given. A clear window, in which it stays under 1 just above the plasmon, is looked for only where the plasmon lies under 5 eV.", "At 633 nm, depending on the polarisation, it reflects 85% across c and 89% along c, a contrast of 5 points by the unrounded values.", "The absorption of a small sphere of it in water has no strong, clear peak between 0.5 and 5 eV, but rises to 57 μm² per μm³ by 5 eV. The sphere's plasmon needs ε₁ near −3.5 and a small ε₂."]}, "run_times": {"this_property": ["r²SCAN single point with independent-particle optics (24 atoms, 160 k-points, 80-point k-mesh for the optics, 183 bands, k·p interpolation between the k-points): 68 s on 16 vCPUs (Intel Xeon)."]}}